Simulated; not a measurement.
{"material": "ZrSi on diamond(001)", "family": "contacts to diamond", "design": {"semiconductor": "diamond", "face": "(001)", "contact": "ZrSi", "termination": null}, "name": "ZrSi on diamond(001)", "semiconductor": "diamond", "semiconductor_face": "(001)", "contact": "ZrSi", "contact_structure": "FeB type", "contact_space_group": "Pnma", "spin": "none, so any magnetic order is left out", "terminating_element": null, "segregated_element": null, "method": "Periodic cells of alternating semiconductor and contact, each with two interfaces and its own orientation of the contact, which takes the strain. The learned potential PET-MAD chose each cell's endings and arrangement. Our DFT code then relaxed all but the semiconductor's middle in r²SCAN (PAW, 480 eV). A barrier joins r²SCAN's Fermi level to the bulk's HSE06 band edges through the electrostatic potential in that middle, with spin–orbit coupling in the valence edge. It and the interface energy are means of the cell's two interfaces. The interface energy is against the bulk semiconductor and the strained contact, whose strain energy is the learned potential's, at the chemical potentials given, and against the pure element for any added atoms. A relaxation has settled once its forces are under 0.12 eV/Å and the next step promises under 0.03 eV, or once they are under 0.35 eV/Å and two steps have gained under 0.03 eV.", "check_against_measurements": {"summary": "This method failed its comparison with measurements on such contacts. Against published hole barriers of 38 contacts on bare or terminated diamond, it was 0.62 eV off (root mean square), and 0.31 eV too high on average. The difference between two contacts or terminations was 0.66 eV off, which ties with the 0.67 eV of predicting none. Compounds and interface energies are unchecked. That comparison came before terminated faces were made to keep their order, and a rerun of most of those cases was no better. The calculated gap is 5.30 eV, against a measured 5.47 (as quoted by Baumann and Nemanich, Journal of Applied Physics 83, 2072, 1998). So these values are this method's, and aren't known to be a real contact's.", "properties": {}}, "notes": ["with one cell, the barrier is that of the arrangement found, and another search could give a different one", "every interface is clean and at 0 K; the search lets the outer 3 to 4 Å of each crystal mix, which for a reactive metal can take up most or all of the contact, as that may be only 11 Å thick", "the search is short and can miss the lowest arrangement, and the barriers have no image lowering or band bending", "the k-mesh is shifted to leave out the zone's centre, so states at a band's very edge aren't sampled; a negative barrier means that the Fermi level lies in the band, and its size is rough", "VASP supplied the band edges' small steps from the k-mesh to the true extrema, and the spin–orbit shift"], "electron_barrier_eV": 3.89, "hole_barrier_eV": 1.4, "hse06_band_gap_eV": 5.3, "interface_energy_J_per_m2": 2.87, "values_are": "means over the cells", "cells_without_a_result": 0, "barrier_standard_error_eV": 0.14, "barrier_standard_error_is": "from the 0.14 eV by which such a contact's cells usually scatter", "chemical_potentials_against_the_elements_eV": {"C": 0.0, "Zr": -0.99, "Si": -0.99}, "cells": [{"contact_face": "(100)", "contact_strains_percent": [-0.4, -5.3], "area_angstrom2": 38.0, "formula": "C132Si12Zr16", "electron_barrier_eV": 3.89, "hole_barrier_eV": 1.4, "interface_energy_J_per_m2": 2.87, "k_mesh": [6, 4, 1], "largest_force_eV_per_angstrom": 0.182, "relaxation_settled": true, "thickest_mixed_layer_angstrom": 0.0, "contact_atoms": 28, "contact_atoms_over_3.6_angstrom_from_the_semiconductors": 18, "structure_from_the_learned_potential": {"lattice_angstrom": [[5.035, 0.0, 0.0], [0.0, 7.553, 0.0], [-0.141, 0.627, 32.891]], "species": ["Si", "Si", "Si", "Si", "Zr", "Zr", "Zr", "Zr", "C", "C", "C", "C", "C", "C", "C", "C", "C", "C", "C", "C", "C", "C", "C", "C", "C", "C", "C", "C", "C", "C", "C", "C", "C", "C", "C", "C", "C", "C", "C", "C", "C", "C", "C", "C", "C", "C", "C", "C", "C", "C", "C", "C", "C", "C", "C", "C", "C", "C", "C", "C", "C", "C", "C", "C", "C", "C", "C", "C", "C", "C", "C", "C", "C", "C", "C", "C", "C", "C", "C", "C", "C", "C", "C", "C", "C", "C", "C", "C", "C", "C", "C", "C", "C", "C", "C", "C", "C", "C", "C", "C", "C", "C", "C", "C", "C", "C", "C", "C", "C", "C", "C", "C", "C", "C", "C", "C", "C", "C", "C", "C", "C", "C", "C", "C", "C", "C", "C", "C", "C", "C", "C", "C", "C", "C", "C", "C", "C", "C", "C", "C", "Zr", "Zr", "Zr", "Zr", "Si", "Si", "Si", "Si", "Zr", "Zr", "Zr", "Zr", "Si", "Si", "Si", "Si", "Zr", "Zr", "Zr", "Zr"], "cartesian_positions_angstrom": [[0.178, 5.691, -13.521], [0.177, 1.869, -13.521], [3.755, 3.78, -13.194], [3.744, 0.002, -12.965], [1.292, 3.783, -11.87], [1.291, 0.008, -11.669], [3.785, 2.092, -11.106], [3.784, 5.472, -11.105], [5.047, 3.777, -9.916], [2.532, 3.779, -9.908], [2.494, 0.79, -9.673], [0.033, 0.788, -9.672], [2.491, 6.771, -9.672], [0.033, 6.772, -9.67], [1.268, 3.785, -9.042], [3.788, 3.773, -9.044], [3.78, 1.16, -8.87], [3.778, 6.396, -8.869], [1.264, 1.149, -8.848], [1.263, 6.407, -8.848], [1.256, 5.071, -8.076], [1.259, 2.487, -8.085], [3.769, 5.061, -8.054], [3.773, 2.492, -8.049], [3.782, 0.002, -7.879], [1.263, 0.002, -7.844], [2.512, 5.04, -7.158], [2.512, 2.51, -7.163], [0.001, 2.515, -7.166], [5.031, 5.039, -7.162], [2.525, -0.003, -7.024], [5.036, 0.001, -7.024], [2.52, 3.773, -6.268], [5.036, 3.774, -6.269], [2.52, 6.276, -6.194], [5.04, 1.28, -6.204], [2.517, 1.275, -6.201], [5.031, 6.276, -6.202], [3.779, 3.771, -5.36], [1.259, 3.779, -5.368], [3.781, 1.278, -5.328], [1.255, 6.272, -5.322], [3.778, 6.272, -5.32], [1.258, 1.279, -5.318], [1.259, 2.533, -4.448], [3.776, 2.52, -4.447], [3.778, 0.0, -4.451], [1.26, 5.021, -4.447], [3.777, 5.025, -4.448], [1.258, 7.552, -4.449], [2.518, 0.0, -3.561], [2.518, 2.518, -3.561], [2.518, 5.036, -3.561], [0.0, 0.0, -3.561], [0.0, 2.518, -3.561], [0.0, 5.036, -3.561], [2.518, 1.259, -2.67], [2.518, 3.777, -2.67], [2.518, 6.294, -2.67], [0.0, 1.259, -2.67], [0.0, 3.777, -2.67], [5.036, 6.294, -2.67], [3.777, 6.294, -1.78], [3.777, 1.259, -1.78], [3.777, 3.777, -1.78], [1.259, 6.294, -1.78], [1.259, 1.259, -1.78], [1.259, 3.777, -1.78], [3.777, 7.553, -0.89], [3.777, 2.518, -0.89], [3.777, 5.036, -0.89], [1.259, 7.553, -0.89], [1.259, 2.518, -0.89], [1.259, 5.036, -0.89], [0.0, 5.036, 0.0], [0.0, 0.0, 0.0], [0.0, 2.518, 0.0], [2.518, 5.036, 0.0], [2.518, 0.0, 0.0], [2.518, 2.518, 0.0], [0.0, 6.294, 0.89], [0.0, 1.259, 0.89], [0.0, 3.777, 0.89], [2.518, 6.294, 0.89], [2.518, 1.259, 0.89], [2.518, 3.777, 0.89], [1.259, 3.777, 1.78], [1.259, 6.294, 1.78], [1.259, 1.259, 1.78], [3.777, 3.777, 1.78], [3.777, 6.294, 1.78], [3.777, 1.259, 1.78], [1.259, 5.036, 2.67], [1.259, 7.553, 2.67], [1.259, 2.518, 2.67], [3.777, 5.036, 2.67], [3.777, 7.553, 2.67], [3.777, 2.518, 2.67], [2.518, 2.518, 3.561], [2.518, 5.036, 3.561], [2.518, 0.0, 3.561], [5.036, 2.518, 3.561], [5.036, 5.036, 3.561], [5.036, 0.0, 3.561], [5.031, 3.79, 4.432], [-0.002, 1.246, 4.432], [2.52, 3.79, 4.431], [2.518, 1.241, 4.433], [2.516, 6.297, 4.46], [5.036, 6.296, 4.47], [3.776, 3.797, 5.318], [3.777, 1.242, 5.318], [1.256, 1.238, 5.312], [1.257, 3.795, 5.311], [1.266, 6.299, 5.374], [3.77, 6.288, 5.375], [3.776, 2.522, 6.145], [1.261, 2.519, 6.135], [3.771, 5.029, 6.275], [1.259, 5.032, 6.262], [3.77, -0.001, 6.263], [1.256, 0.004, 6.268], [2.515, 2.517, 6.963], [5.04, 2.519, 6.985], [0.0, 5.012, 7.157], [5.028, 0.026, 7.153], [2.512, 5.011, 7.189], [2.516, 0.026, 7.184], [2.517, 1.359, 7.958], [2.517, 3.677, 7.956], [0.002, 1.359, 7.977], [0.0, 3.675, 7.977], [5.039, 6.296, 8.154], [2.519, 6.298, 8.157], [1.291, 1.735, 8.776], [3.748, 1.734, 8.778], [1.29, 3.304, 8.773], [3.748, 3.306, 8.777], [1.257, 6.294, 9.022], [3.777, 6.294, 9.026], [0.003, 0.428, 10.209], [0.003, 4.606, 10.209], [2.492, 2.516, 10.779], [2.495, 6.294, 10.984], [0.046, 2.518, 12.068], [0.035, 6.292, 12.301], [3.617, 4.38, 12.63], [3.618, 0.653, 12.63], [1.201, 4.371, 13.722], [1.2, 0.663, 13.715], [3.713, 2.518, 14.674], [3.687, 6.292, 14.689], [1.126, 2.515, 15.73], [1.118, 6.297, 15.712], [2.531, 4.403, 16.283], [2.524, 0.632, 16.266], [4.998, 4.407, 17.308], [4.973, 0.627, 17.324], [2.454, 2.485, 18.277], [2.452, 6.326, 18.271]]}, "structure_relaxed_in_r2scan": {"lattice_angstrom": [[5.035, 0.0, 0.0], [0.0, 7.553, 0.0], [-0.164, 0.63, 32.827]], "species": ["Si", "Si", "Si", "Si", "Zr", "Zr", "Zr", "Zr", "C", "C", "C", "C", "C", "C", "C", "C", "C", "C", "C", "C", "C", "C", "C", "C", "C", "C", "C", "C", "C", "C", "C", "C", "C", "C", "C", "C", "C", "C", "C", "C", "C", "C", "C", "C", "C", "C", "C", "C", "C", "C", "C", "C", "C", "C", "C", "C", "C", "C", "C", "C", "C", "C", "C", "C", "C", "C", "C", "C", "C", "C", "C", "C", "C", "C", "C", "C", "C", "C", "C", "C", "C", "C", "C", "C", "C", "C", "C", "C", "C", "C", "C", "C", "C", "C", "C", "C", "C", "C", "C", "C", "C", "C", "C", "C", "C", "C", "C", "C", "C", "C", "C", "C", "C", "C", "C", "C", "C", "C", "C", "C", "C", "C", "C", "C", "C", "C", "C", "C", "C", "C", "C", "C", "C", "C", "C", "C", "C", "C", "C", "C", "Zr", "Zr", "Zr", "Zr", "Si", "Si", "Si", "Si", "Zr", "Zr", "Zr", "Zr", "Si", "Si", "Si", "Si", "Zr", "Zr", "Zr", "Zr"], "cartesian_positions_angstrom": [[0.206, 5.679, -13.484], [0.206, 1.874, -13.48], [3.775, 3.777, -13.167], [3.774, -0.001, -12.965], [1.283, 3.777, -11.826], [1.262, 0.0, -11.652], [3.789, 2.092, -11.081], [3.789, 5.461, -11.08], [5.028, 3.777, -9.914], [2.531, 3.777, -9.911], [2.489, 0.791, -9.69], [0.03, 0.795, -9.683], [2.489, 6.761, -9.689], [0.03, 6.758, -9.683], [1.262, 3.776, -9.045], [3.78, 3.776, -9.01], [3.779, 1.153, -8.864], [3.779, 6.402, -8.864], [1.261, 1.162, -8.864], [1.261, 6.391, -8.863], [1.257, 5.055, -8.092], [1.258, 2.496, -8.091], [3.776, 5.055, -8.067], [3.776, 2.498, -8.064], [3.777, 0.0, -7.883], [1.26, 0.001, -7.874], [2.514, 5.043, -7.171], [2.514, 2.51, -7.168], [0.003, 2.51, -7.168], [5.037, 5.042, -7.168], [2.518, -0.003, -7.037], [5.037, -0.001, -7.037], [2.517, 3.777, -6.277], [5.037, 3.777, -6.276], [2.518, 6.276, -6.209], [5.038, 1.273, -6.21], [2.517, 1.272, -6.211], [5.034, 6.278, -6.209], [3.777, 3.774, -5.371], [1.26, 3.776, -5.37], [3.777, 1.277, -5.33], [1.258, 6.277, -5.329], [3.776, 6.274, -5.327], [1.26, 1.275, -5.328], [1.259, 2.527, -4.453], [3.777, 2.525, -4.452], [3.777, -0.0, -4.45], [1.259, 5.026, -4.453], [3.776, 5.023, -4.452], [1.259, 7.552, -4.449], [2.518, 0.0, -3.561], [2.518, 2.518, -3.561], [2.518, 5.036, -3.561], [0.0, 0.0, -3.561], [0.0, 2.518, -3.561], [0.0, 5.036, -3.561], [2.518, 1.259, -2.67], [2.518, 3.777, -2.67], [2.518, 6.294, -2.67], [0.0, 1.259, -2.67], [0.0, 3.777, -2.67], [5.036, 6.294, -2.67], [3.777, 6.294, -1.78], [3.777, 1.259, -1.78], [3.777, 3.777, -1.78], [1.259, 6.294, -1.78], [1.259, 1.259, -1.78], [1.259, 3.777, -1.78], [3.777, 7.553, -0.89], [3.777, 2.518, -0.89], [3.777, 5.036, -0.89], [1.259, 7.553, -0.89], [1.259, 2.518, -0.89], [1.259, 5.036, -0.89], [0.0, 5.036, 0.0], [0.0, 0.0, 0.0], [0.0, 2.518, 0.0], [2.518, 5.036, 0.0], [2.518, 0.0, 0.0], [2.518, 2.518, 0.0], [0.0, 6.294, 0.89], [0.0, 1.259, 0.89], [0.0, 3.777, 0.89], [2.518, 6.294, 0.89], [2.518, 1.259, 0.89], [2.518, 3.777, 0.89], [1.259, 3.777, 1.78], [1.259, 6.294, 1.78], [1.259, 1.259, 1.78], [3.777, 3.777, 1.78], [3.777, 6.294, 1.78], [3.777, 1.259, 1.78], [1.259, 5.036, 2.67], [1.259, 7.553, 2.67], [1.259, 2.518, 2.67], [3.777, 5.036, 2.67], [3.777, 7.553, 2.67], [3.777, 2.518, 2.67], [2.518, 2.518, 3.561], [2.518, 5.036, 3.561], [2.518, 0.0, 3.561], [5.036, 2.518, 3.561], [5.036, 5.036, 3.561], [5.036, 0.0, 3.561], [5.034, 3.793, 4.441], [0.0, 1.243, 4.44], [2.518, 3.791, 4.441], [2.516, 1.244, 4.441], [2.517, 6.294, 4.473], [5.036, 6.294, 4.475], [3.776, 3.789, 5.324], [3.776, 1.242, 5.32], [1.258, 1.244, 5.323], [1.259, 3.793, 5.321], [1.26, 6.293, 5.382], [3.775, 6.298, 5.379], [3.775, 2.514, 6.149], [1.26, 2.519, 6.148], [3.773, 5.033, 6.272], [1.261, 5.03, 6.278], [3.772, 0.007, 6.278], [1.261, 0.004, 6.277], [2.517, 2.518, 6.985], [5.037, 2.517, 6.992], [-0.003, 5.014, 7.173], [5.034, 0.02, 7.175], [2.519, 5.014, 7.198], [2.516, 0.019, 7.2], [2.519, 1.355, 7.972], [2.517, 3.68, 7.973], [-0.0, 1.366, 7.973], [-0.001, 3.669, 7.972], [5.035, 6.293, 8.117], [2.517, 6.292, 8.152], [1.291, 1.724, 8.797], [3.749, 1.722, 8.792], [1.29, 3.308, 8.797], [3.748, 3.312, 8.792], [1.248, 6.293, 9.018], [3.787, 6.293, 9.02], [-0.009, 0.425, 10.189], [-0.01, 4.608, 10.188], [2.517, 2.516, 10.76], [2.496, 6.293, 10.933], [0.005, 2.517, 12.074], [0.004, 6.293, 12.275], [3.572, 4.391, 12.592], [3.573, 0.642, 12.588], [1.16, 4.378, 13.742], [1.156, 0.658, 13.733], [3.681, 2.516, 14.61], [3.661, 6.296, 14.639], [1.084, 2.513, 15.711], [1.082, 6.3, 15.696], [2.534, 4.401, 16.24], [2.531, 0.634, 16.224], [4.99, 4.404, 17.296], [4.97, 0.631, 17.326], [2.459, 2.489, 18.202], [2.456, 6.323, 18.194]]}}], "notes_on_the_results": {"notes": ["the chemical potentials given are in the middle of the range that the two crystals allow; the search could add or remove atoms at those, as if from a reservoir, and the interface energy includes what that gained; had the two crystals been their only source, with pure elements left over, the same cells would give about 3.7 J/m², or less if those elements reacted in turn"]}, "run_times": ["structure search with the learned potential PET-MAD, 3 runs (155 to 197 atoms): 996 to 2,360 s each on 16 vCPUs (AMD EPYC).", "r²SCAN relaxation in our DFT code (160 atoms): 315 s on 16 vCPUs (AMD EPYC).", "r²SCAN single point in our DFT code (160 atoms): 247 s on 16 vCPUs (Intel Xeon)."]}